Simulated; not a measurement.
{"formula": "ScSi", "space_group": "Cmcm", "property": "relaxed structure and ground state", "method": {"name": "PBE", "program": "dft", "in_general": "The crystal is relaxed with density functional theory in a plane-wave PAW code, using PBE, a GGA functional, with spin. DFT starts from a learned potential's guess (PET-MAD or PET-OMat) where that lies near the starting structure, and from the starting structure too where the guess goes far. A few collinear magnetic orders are tried wherever a moment survives, and the relaxation keeps the starting symmetry unless such an order lowers it. All this is at 0 K, for perfectly ordered crystals, without zero-point energy, spin–orbit coupling, a Hubbard U or long-range dispersion forces."}, "values": {"volume_Å3_per_atom": 18.15, "density_g_per_cm3": 3.34, "formation_energy_eV_per_atom": -0.839, "band_gap_eV": 0.0, "magnetic_order": "none"}, "structure": {"cell": {"a": 3.994, "b": 9.91, "c": 3.669}, "sites": [["Sc", "4c", 0, 0.139, 0.25], ["Si", "4c", 0, 0.4187, 0.25]], "relaxed_in": "PBE", "starting_structure": "a calculated one from the Materials Project", "before_relaxation": {"space_group": "Cmcm", "cell": {"a": 3.994, "b": 9.907, "c": 3.667}, "sites": [["Sc", "4c", 0, 0.1392, 0.25], ["Si", "4c", 0, 0.4194, 0.25]]}}, "notes_on_the_results": {"notes": ["Relaxed ScSi: space group Cmcm, 4 atoms in the primitive cell, 18.15 Å³ per atom, 3.34 g/cm³", "Neighbours: Sc has 7 Si (5 at 2.77 and 2 at 2.96 Å) and 8 Sc (2 at 3.31, 4 at 3.49 and 2 at 3.67 Å). Si has 2 Si at 2.44 Å (97° apart) and 7 Sc (5 at 2.77 and 2 at 2.96 Å).", "Formation energy: −0.839 eV per atom, from hcp Sc (space group P6_3/mmc) and Si (space group Fd-3m).", "Magnetism: no moments. No lower state came from starting with parallel spins.", "Band gap (PBE): none, so it is a metal. The density of states at the Fermi level, averaged over about 0.1 eV, is 0.53 per eV per atom."]}, "run_times": {"this_calculation": ["PBE single point, 4 runs (4 atoms): from 4 s (144 k-points, spin-polarised) to 5 s (448 k-points, spin-polarised, light settings) on 4 vCPUs, summing to 17 s.", "PBE relaxation (4 atoms, 480 k-points, 6 steps): 8 s on 4 vCPUs (Intel Xeon).", "PBE relaxation (4 atoms, 2,880 k-points, 5 steps): 10 s on 16 vCPUs (Intel Xeon).", "PBE single point with band energies (4 atoms, 560 k-points, bands at 491 k-points): 6 s on 4 vCPUs (Intel Xeon).", "Together these used 4.7 vCPU-minutes."]}}